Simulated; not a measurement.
{"formula": "YbOs2", "space_group": "P6_3/mmc", "property": "electric field gradients and quadrupole couplings", "method": {"name": "r²SCAN", "program": "dft", "known_error": "These runs use the DFT code's usual PAW data, as the ground state did."}, "notes": ["The gradients are for atoms at rest. Vzz is the tensor's principal value of largest size. A coupling is the size of eQVzz/h, for the isotope's tabulated quadrupole moment Q (Stone, IAEA, INDC(NDS)-0833, 2021). A site's number counts its element's sites in the structure's order.", "Spin–orbit coupling is left out, which can move the gradients at and beside Yb and Os. In our tests it moved some heavy elements' by next to nothing, and Bi's in Bi₂Se₃ by over half.", "The gradients are those of the magnetic state, whose order, uneven filling of the orbitals or slight distortion can give a site a gradient or an asymmetry that the structure's symmetry forbids. Where it makes a site's atoms differ, the largest is given. An NQR line leaves out the hyperfine field of that order, which would split it.", "The remaining notes are on the crystal's structure and ground state.", "r²SCAN binds trivalent Yb too weakly, by about 0.6 eV for each Yb atom beyond its usual error, and divalent YbCl₂ by 0.4, in our tests against measurement. It also puts Yb's filled 4f levels too high, which narrows the gap of a compound of divalent Yb or closes it."], "caution": "The crystal's structure or ground state is in some doubt; see the notes after the results.", "values": {"sites": {"Yb": {"Vzz_1e21_V_per_m2": null}, "Os1": {"Vzz_1e21_V_per_m2": -21.6, "asymmetry": 0.0, "Vzz_axis": "along c", "isotope": "189Os", "quadrupole_coupling_size_MHz": 449, "highest_NQR_line_MHz": 225}, "Os2": {"Vzz_1e21_V_per_m2": -14.2, "asymmetry": 0.18, "Vzz_axis": "at right angles to c", "isotope": "189Os", "quadrupole_coupling_size_MHz": 295, "highest_NQR_line_MHz": 148}}}, "structure": {"cell": {"a": 5.257, "c": 8.747}, "sites": [["Yb", "4f", "1/3", "2/3", 0.0661], ["Os", "2a", 0, 0, 0], ["Os", "6h", 0.8277, 0.6554, 0.25]], "relaxed_in": "r²SCAN", "starting_structure": "a calculated one from the Materials Project"}, "ground_state": {"method": "r²SCAN", "program": "dft", "energy_above_hull_meV_per_atom": 0, "magnetic_order": "antiferromagnetic", "kind_of_order_is_decided_in_this_method": false}, "notes_on_the_results": {"notes": ["In 10²¹ V/m², Vzz comes out as −2.12 (asymmetry 0.14) at Yb. That isn't given as a value, since the f shell may be partly filled, and this calculation can't be relied on for which of its orbitals are filled.", "By Löwdin's projections in the DFT code, Os1's d orbitals hold 6.92 electrons, and dxy + dx²−y² − (dxz + dyz)/2 − dz² is +0.22, with z along the axis of Vzz; Os2's d orbitals hold 6.89 electrons, and dxy + dx²−y² − (dxz + dyz)/2 − dz² is +0.24, with z along the axis of Vzz. These counts move charge from anions to cations, so they compare only between sites with like neighbours, and to about 0.03 electron. A positive imbalance makes Vzz more positive, but uneven p orbitals, which aren't counted, often outweigh it.", "We haven't compared a gradient at Os1 and Os2 with measurement, so the known error doesn't cover it.", "The remaining notes are on the crystal's structure and ground state.", "The magnetic order is undecided, since the lowest states are too close to rank with confidence. DFT often gives a metal weak moments that the real one lacks, so this one's may not be real.", "Spin–orbit coupling takes the ground state's density of states at the Fermi level from 1.44 to 2.04 per eV per atom. So large a change may come from a sharp peak, and is then unreliable.", "Spin–orbit coupling takes the ground state's largest spin moment from 0.38 to 0.07 μB."]}, "run_times": {"this_property": ["r²SCAN single point with electric field gradients (24 atoms, 450 k-points, spin-polarised): 2.7 min on 16 vCPUs (AMD EPYC).", "r²SCAN single point with electric field gradients on a coarser k-mesh as a check (24 atoms, 224 k-points, spin-polarised): 1.7 min on 16 vCPUs (Intel Xeon).", "r²SCAN single point (24 atoms, 300 k-points, spin-polarised): 8.6 min on 32 vCPUs (AMD EPYC).", "Together these used 5.7 vCPU-hours."]}}